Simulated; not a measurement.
{"formula": "WMoS4", "space_group": "P-6m2", "property": "point defect", "of": {"defect": "S on Mo's site"}, "method": {"name": "HSE06 supercell at one k-point, with the atoms held where r²SCAN+rVV10 left them after a search in PBEsol, and corrected for its size", "program": "VASP 6.6.1, with our DFT code for the band gap and the permittivities, and pydefect 0.10.1 for the correction", "known_error": "This sort of defect wasn't checked systematically, but donors' levels deeper than 0.1 eV were 0.3 eV from measured ones on average, and anion vacancies' 0.5 eV."}, "notes": ["Charges from +2 to −2 were calculated, in a supercell of 54 atoms whose images lie 9.5 Å apart. There, at one mean-value k-point, away from Γ, VASP relaxed 15 defect structures with PBEsol, and then, with r²SCAN+rVV10, the best at each charge that the defect held. A relaxation stops, often at its first step in the second functional, once it is predicted to gain under 4 meV more in the first or 8 meV in the second, and that gain is counted. One that runs out of steps may have up to 50 meV left. The size correction (after Kumagai and Oba) uses a static permittivity of 5.6 to 14.1 by axis.", "Only the nearest neighbours are listed, so longer bonds may be left out."], "caution": "Some of these results are doubtful; see the notes after them.", "structure": {"cell": {"a": 3.171, "c": 12.464}, "sites": [["W", "1a", 0, 0, 0], ["Mo", "1d", "1/3", "2/3", 0.5], ["S", "2g", 0, 0, 0.3751], ["S", "2h", "1/3", "2/3", 0.1253]], "relaxed_in": "r²SCAN+rVV10", "starting_structure": "a calculated one from the Alexandria database"}, "values": {"host_band_gap_eV": 1.37, "stable_charges": [0, -1], "further_charges_may_be_stable": true, "transition_levels": [{"charges": "0/-1", "above_valence_band_eV": 0.76, "below_conduction_band_eV": 0.61}]}, "ground_state": {"method": "r²SCAN+rVV10", "program": "our DFT code", "energy_above_hull_meV_per_atom": 0, "magnetic_order": "none"}, "notes_on_the_results": {"notes": ["VASP then ran HSE06 on three of the defect's structures and on the perfect cell, with the atoms held. Those are the states that were stable in r²SCAN or might become so, and the hybrid hasn't tested any other charge. The valence-band top is the perfect cell's highest level, moved by r²SCAN's step from its k-point to the true top, and the gap of 1.4 eV is HSE06's by our DFT code. These values leave out spin–orbit coupling, which narrows the ground state's gap by 0.02 eV.", "As the Fermi level rises through the gap, the defect's charge goes from 0 to −1. (0/−1) lies 0.76 eV above the valence-band top and 0.61 eV below the conduction-band bottom. No positive state was found to be stable in the gap.", "Counting from the valence-band top, the study from r²SCAN+rVV10's energies, in the same gap, has (0/−1) at 0.74 eV.", "At a charge of 0, it has 4 S at 2.28 Å and 2 Mo at 2.60 Å, where Mo had 6 S at 2.40 Å (of which 2 S are now 3.04 Å away), and lies 0.7 Å off the site. At a charge of −1, with one unpaired electron and 69% of the atoms' spin on two Mo, it has 4 S at 2.30 Å and 2 Mo at 2.60 Å, where Mo had 6 S at 2.40 Å (of which 2 S are now 3.05 Å away), and lies 0.7 Å off the site.", "The study in r²SCAN has this doubt. By a count of its electrons it could be a donor, but no run at a positive charge gave a state that is counted. r²SCAN's valence band lies above HSE06's, and may cover a donor level. So any level near that band may be wrong, and a positive charge may be stable.", "The remaining notes are on the crystal's structure and ground state.", "The crystal's relaxation began in space group P3m1 with 6 atoms in the primitive cell, and ended within 0.03 Å of the higher symmetry of space group P-6m2.", "At its size, the gap in r²SCAN+rVV10 is typically 20 to 40% too narrow, by our tests, and can be under half the real one."]}, "run_times": {"this_property": ["Our DFT code, r²SCAN single point, 2 runs (6 atoms): 5 s (98 k-points) and 8 s (432 k-points) on 4 vCPUs (AMD EPYC).", "Our DFT code, r²SCAN single point with band energies, 3 runs (6 atoms, 225 k-points): from 5 s (bands at 17 k-points) to 13 s (bands at 179 k-points) on 4 vCPUs (AMD EPYC), summing to 24 s.", "Our DFT code, HSE06 single point with band energies (6 atoms, 225 k-points, bands at 1 k-point): 37 s on 16 vCPUs (AMD EPYC).", "Our DFT code, HSE06 single point (6 atoms, 225 k-points): 27 s on 16 vCPUs (AMD EPYC).", "Our DFT code, r²SCAN DFPT Γ-point phonons, permittivity and Born charges with their ground state (6 atoms, 225 k-points, 4,704-point non-uniform k-mesh for the field's response in a reduced basis): 7.6 min on 16 vCPUs (AMD EPYC).", "pydefect, finite-size charge corrections, 14 runs: 2 to 4 s each on 4 vCPUs (AMD EPYC), summing to 40 s.", "Its runs, timed or not, include those on the perfect crystal, and the semilocal search for the defect's structures."]}}